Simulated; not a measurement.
{"property": "core-level binding energies and their shifts (XPS)", "surface": "bare TiN(100)", "species": "What this step leaves on the surface.", "step": "Dissociative adsorption, on bare TiN(100): AlCl₃ monomer dissociates at its bond to Cl", "equation": "AlCl₃ → AlCl₂* + Cl*", "notation": "A star marks what is bound to the surface. AlCl₃ arrives as a monomer. Such compounds can form dimers or chains, and the energies leave out what it takes to part those.", "molecules": ["AlCl₃, aluminium trichloride"], "structure_from": "r²SCAN+rVV10 in our DFT code relaxed it, after a search with a learned potential. In that functional the step's energy is -2.21 eV, where a negative one is downhill. That doesn't show that the step occurs, and the product may have lower forms.", "series": ["Core levels after a step on several surfaces: AlCl₃ monomer dissociates at its bond to Cl, changing the surface", "Core levels after a step on bare TiN(100): MCl₃ dissociates at its bond to Cl, changing the central atom M", "Core levels after a step on bare TiN(100): AlL₃ dissociates at its bond to L, changing the ligand L"], "slab": "The slab was cut from the bulk crystal, with 4 atomic layers. The lowest 2 are held at the bulk's places. Here its cell has 52 Ti, 52 N, Al and 3 Cl in all, on 1.16 nm², which makes 0.86 of the added species per nm².", "definition": "A binding energy is the energy that takes one electron out of that atom's core shell, with the other electrons relaxed and the nuclei held, as in the main line of an X-ray photoelectron spectrum (XPS). It counts from the Fermi level. For a shift from a gas, the clean face's work function is added. A shift is this line less the other, so that a positive one is a higher binding energy. Its initial-state part is the change in the depth of the shell's Kohn–Sham level without a hole, and its final-state part is the rest, which is negative where the hole is better screened. Satellites, multiplets and vibrations are left out.", "method": "Plane-wave PAW DFT in VASP 6.6.1, in r²SCAN, RPBE and PBEsol, all on that one structure, with a cutoff of 450 eV, real-space projectors, Gaussian smearing of 0.15 eV, a Γ-centred 3×3 mesh, and the Coulomb kernel cut off across the vacuum. The PAW files are Ti_sv, N_GW, Al_GW and Cl_GW. Each energy is the difference of two self-consistent total energies, with and without the hole (ΔSCF). The hole is spherical and has no spin, and the rest of the core is frozen. The runs have no spin. The electron goes to the Fermi level. Our own classical correction, for a charge and its mirror image with the calculated dipole, takes out the repulsion of the hole's periodic images. Charges are Bader's, from critic2, and count the hole's own. They're only a rough guide to a shift, since a hole makes its atom's basin swell, and the border between two atoms of one element moves easily. So a species' gain of Bader electrons overstates what the hole draws from the slab, most of all where its atom is bonded to the surface. A bond here is a distance within about 0.4 Å of the sum of two covalent radii.", "scale": "The calculation gives only differences, so each functional is made to match one measured line of each element, which no shift depends on: Al 2p3/2 at 72.7 eV from the Fermi level in aluminium (as given by Preobrajenski et al., 2021); Cl 2p3/2 at 207.39 eV in HCl gas (as given by Beach, 1985); Ti 2p3/2 at 453.8 eV from the Fermi level in titanium (as given by the X-Ray Data Booklet); N 1s at 405.52 eV in NH3 gas (as given by Jana and Herbert, 2023).", "known_errors": "Our lab check was on faces of metals, clean and with atoms or small molecules. r²SCAN missed 19 measured shifts of the substrate's own top atoms by 0.07 eV on average, or 20% of their mean size (RPBE by 0.06 eV and PBEsol by 0.06 eV), and by 0.1 at most, and had the right sign in 15 of the 15 of 0.2 eV or more. It missed 34 binding energies by 0.20 eV on average, or 0.05% (RPBE by 0.26 eV and PBEsol by 0.27 eV), and by 0.7 at most. In a change of those from one species or surface to another it missed by 0.29 eV, or 23% of the changes' mean size. That met our own marks. It had no case like this one, with such a species on this sort of substrate, so these values' errors may be larger. The scale of Al and Ti is set in a metallic crystal, and carries over to other materials less well. On such scales r²SCAN's binding energies of gases were off from measurements by -0.1 to +0.1 eV for Sn, -1.2 to -0.3 eV for Ti, -1.1 to -0.3 eV for Cr, +0.3 to +0.4 eV for Fe and +0.2 to +0.9 eV for Co (at most 0.3%), and no other element was tested. A distance between such a line and another element's has that error too, and shifts between like compounds should be surer. On the molecules by which we chose the PAW files, r²SCAN's shifts differed on average from those of all-electron PySCF, whose whole core relaxes, by 0.15 eV for Al (6%; 6 molecules; 0.09 eV in the final-state part alone), 0.09 eV for Cl (3%; 7 molecules; 0.03 eV in the final-state part alone), 0.09 eV for Ti (3%; 3 molecules; 0.10 eV in the final-state part alone) and 0.04 eV for N (1%; 8 molecules; 0.02 eV in the final-state part alone). In tests on Al, Cu or Ru, a line moved by 0.02 eV on average and 0.07 at most with the holes twice as far apart, at the same coverage (6 holes, in PBEsol); by 0.01 eV on average and 0.02 at most with a finer k-mesh (6 holes, in PBEsol); by 0.04 eV on average and 0.14 at most with a cutoff of 600 eV and exact projectors (6 holes, in r²SCAN). At the top of a tall species the holes' distance moved one by 0.11 eV. No thicker slab of a metal was tested. No shift of a surface species from a free molecule was checked against measurements, and such a one also has the error of the face's vacuum level. The lines are for this coverage, and include the field of the species in the other cells. In three PBEsol tests outside metals, a quarter of the coverage moved a line by 0.14 to 0.37 eV, or 14 to 27% of the species' change to the vacuum level. A line also depends on its structure: bonds 0.02 Å shorter moved one molecule's Hf 4f by 0.22 eV.", "substrate": {"about": "Its own lines are of a hole in a supercell of 128 atoms of the bulk crystal, at the slab's calculated lattice. The scales' crystals have lattices of their own, so even a pure metal's line can differ a little from the one that sets its scale.", "binding_energy_eV": {"Ti 2p3/2": {"r²SCAN": 454.73, "RPBE": 454.75, "PBEsol": 454.76}, "N 1s": {"r²SCAN": 397.22, "RPBE": 397.22, "PBEsol": 397.43}}, "clean_face's_work_function_eV": {"r²SCAN": 2.71, "RPBE": 2.63, "PBEsol": 2.91}, "work_function_with_the_species_in_r²SCAN_eV": 4.24}, "lines": [{"line": "Al 2p3/2", "atom": "Al1", "which_is": "Al in AlCl2, bonded to 2 Cl, and to N and Ti of the surface", "atoms_like_it_with_itself": 1, "bond_lengths_ang": {"Cl": [2.2, 2.21], "surface N": [2.0], "surface Ti": [2.55]}, "height_over_the_clean_face's_outermost_heavy_atom_ang": 1.9, "binding_energy_eV": {"r²SCAN": 73.55, "RPBE": 73.46, "PBEsol": 73.44}, "shifts": [{"from": "free AlCl3's Al bonded to 3 Cl", "eV": {"r²SCAN": -6.39, "RPBE": -6.3, "PBEsol": -6.06}, "initial-state_part_in_r²SCAN_eV": -3.12, "final-state_part_in_r²SCAN_eV": -3.27}], "in_r²SCAN": {"bader_charge_without_and_with_the_hole_e": [1.53, 1.35], "species'_gain_of_bader_electrons_with_the_hole": 0.98, "correction_for_the_hole's_images_already_included_eV": 0.0}}, {"line": "Cl 2p3/2", "atom": "Cl2", "which_is": "Cl, bonded to Ti of the surface", "atoms_like_it_with_itself": 1, "bond_lengths_ang": {"surface Ti": [2.32]}, "height_over_the_clean_face's_outermost_heavy_atom_ang": 2.4, "binding_energy_eV": {"r²SCAN": 197.98, "RPBE": 197.96, "PBEsol": 197.94}, "shifts": [{"from": "free AlCl3's Cl bonded to Al", "eV": {"r²SCAN": -5.74, "RPBE": -5.75, "PBEsol": -5.59}, "initial-state_part_in_r²SCAN_eV": -3.02, "final-state_part_in_r²SCAN_eV": -2.72}], "in_r²SCAN": {"bader_charge_without_and_with_the_hole_e": [-0.67, -0.01], "species'_gain_of_bader_electrons_with_the_hole": 0.46, "correction_for_the_hole's_images_already_included_eV": -0.04}}, {"line": "Cl 2p3/2", "atom": "Cl3", "which_is": "Cl in AlCl2, bonded to Al, and to Ti of the surface", "atoms_like_it_with_itself": 2, "bond_lengths_ang": {"Al": [2.2], "surface Ti": [2.68]}, "height_over_the_clean_face's_outermost_heavy_atom_ang": 2.6, "binding_energy_eV": {"r²SCAN": 199.53, "RPBE": 199.43, "PBEsol": 199.42}, "shifts": [{"from": "free AlCl3's Cl bonded to Al", "eV": {"r²SCAN": -4.2, "RPBE": -4.29, "PBEsol": -4.11}, "initial-state_part_in_r²SCAN_eV": -1.6, "final-state_part_in_r²SCAN_eV": -2.6}], "in_r²SCAN": {"bader_charge_without_and_with_the_hole_e": [-0.81, -0.1], "species'_gain_of_bader_electrons_with_the_hole": 0.61, "range_of_the_like_atoms'_initial-state_shifts_from_this_one_eV": [0.0, 0.06], "correction_for_the_hole's_images_already_included_eV": -0.03}}, {"line": "Ti 2p3/2", "atom": "Ti4", "which_is": "surface Ti bonded to 5 N, and to Cl of the species", "atoms_like_it_with_itself": 3, "bond_lengths_ang": {"N": [2.05, 2.06, 2.1, 2.14, 2.2], "species Cl": [2.68]}, "height_over_the_clean_face's_outermost_heavy_atom_ang": -0.1, "binding_energy_eV": {"r²SCAN": 454.9, "RPBE": 454.89, "PBEsol": 454.89}, "shifts": [{"from": "the substrate's own line", "eV": {"r²SCAN": 0.17, "RPBE": 0.14, "PBEsol": 0.13}, "initial-state_part_in_r²SCAN_eV": 0.27, "final-state_part_in_r²SCAN_eV": -0.1}], "in_r²SCAN": {"bader_charge_without_and_with_the_hole_e": [1.85, 1.48], "range_of_the_like_atoms'_initial-state_shifts_from_this_one_eV": [-0.03, 0.32], "correction_for_the_hole's_images_already_included_eV": 0.0}}, {"line": "N 1s", "atom": "N5", "which_is": "surface N bonded to 5 Ti, and to Al of the species", "atoms_like_it_with_itself": 1, "bond_lengths_ang": {"Ti": [2.13, 2.16, 2.19, 2.2, 2.26], "species Al": [2.0]}, "height_over_the_clean_face's_outermost_heavy_atom_ang": 0.0, "binding_energy_eV": {"r²SCAN": 397.01, "RPBE": 397.0, "PBEsol": 397.23}, "shifts": [{"from": "the substrate's own line", "eV": {"r²SCAN": -0.21, "RPBE": -0.22, "PBEsol": -0.21}, "initial-state_part_in_r²SCAN_eV": -0.21, "final-state_part_in_r²SCAN_eV": 0.0}], "in_r²SCAN": {"bader_charge_without_and_with_the_hole_e": [-1.94, -1.58], "correction_for_the_hole's_images_already_included_eV": 0.0}}, {"line": "Ti 2p3/2", "atom": "Ti6", "which_is": "surface Ti bonded to 5 N, and to Al of the species", "atoms_like_it_with_itself": 1, "bond_lengths_ang": {"N": [2.0, 2.07, 2.12, 2.14, 2.26], "species Al": [2.55]}, "height_over_the_clean_face's_outermost_heavy_atom_ang": -0.1, "binding_energy_eV": {"r²SCAN": 454.67, "RPBE": 454.64, "PBEsol": 454.61}, "shifts": [{"from": "the substrate's own line", "eV": {"r²SCAN": -0.06, "RPBE": -0.11, "PBEsol": -0.14}, "initial-state_part_in_r²SCAN_eV": -0.21, "final-state_part_in_r²SCAN_eV": 0.15}], "in_r²SCAN": {"bader_charge_without_and_with_the_hole_e": [1.64, 1.24], "correction_for_the_hole's_images_already_included_eV": 0.0}}], "agreement_of_the_functionals": {"shifts_whose_sign_they_agree_on": 5, "shifts_whose_sign_they_disagree_on": 0, "other_shifts_within_0.1_eV_of_zero_in_one_or_more": 1, "their_mean_span": "0.13 eV, or 5% of the shifts' mean size"}, "clean_face's_top_atoms'_binding_energies_in_r²SCAN_eV": ["N bonded to 5 Ti, 0.0 Å deep: 396.83", "Ti bonded to 5 N, 0.2 Å deep: 454.80", "N bonded to 6 Ti, 2.2 Å deep: 397.44", "Ti bonded to 6 N, 2.2 Å deep: 454.55"], "structure": {"about": "In Å, with z along the outward normal. The atoms with lines are numbered, and the rest of the species and the slab's nearest atoms follow.", "cell_ang": [[10.77, 0.0, 0.0], [0.0, 10.77, 0.0], [0.0, 0.0, 19.0]], "atoms": ["Al1 0.00 0.00 0.00", "Cl2 -1.13 -5.17 0.48", "Cl3 -1.67 -1.28 0.65", "Ti4 -2.01 -1.09 -2.00", "N5 0.14 -0.67 -1.88", "Ti6 -0.29 1.55 -2.01", "Cl 2.03 -0.56 0.67", "N -0.70 3.51 -1.97", "N -4.02 -1.48 -1.93", "N -1.93 -1.06 -4.06", "N -0.28 1.43 -4.07", "N -1.53 -3.13 -2.01", "N 1.80 1.86 -1.96", "Ti 0.13 -0.63 -4.01", "N -2.37 1.02 -1.96", "Ti 0.55 -2.78 -2.07", "Ti 2.29 -0.26 -2.00", "Ti -1.12 -5.21 -1.84", "Ti -3.99 -1.47 -4.08", "Ti -0.70 3.52 -4.11", "Ti -2.78 3.10 -2.07", "Ti 1.39 3.94 -2.07", "Ti 1.78 1.82 -4.08", "Ti -3.59 -3.57 -2.08", "Ti -2.33 1.01 -4.08", "Ti -4.43 0.61 -2.08", "Ti -1.52 -3.14 -4.09", "N 2.63 -2.32 -1.97", "N 0.55 -2.71 -4.07", "N 2.20 -0.23 -4.06", "N -3.20 -5.62 -1.98"]}, "run_times": ["the ground state of a slab in VASP, in PBEsol and then RPBE and then r²SCAN (108 atoms): 3,203 s on 16 vCPUs (Intel Xeon).", "a core hole of a slab in VASP, in PBEsol and then RPBE and then r²SCAN, 6 runs (108 atoms): 1,673 to 3,837 s each on 16 vCPUs (AMD EPYC, Intel Xeon)."]}